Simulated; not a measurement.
{"formula": "YNb3(PO4)6", "space_group": "R3", "property": "large polarons", "method": {"name": "r²SCAN, by Fröhlich's model and Feynman's solution of it, from the band masses, the Born charges and the vibrations at Γ", "program": "dft", "known_error": "In our tests on six simple semiconductors and halides, the electrons' coupling lay within 20% of the value that follows from measurements in five (listed by Devreese, arXiv:cond-mat/0004497) and was half of it in CuCl (whose measured phonon we took from memory), and holes, edges of d or f bands and compounds of Pb, Bi or Po weren't tested."}, "notes": ["Masses are in electron masses, at the polar phonons' energy from each band edge, and α is the Fröhlich coupling. The model leaves out short-range forces, which can trap a carrier whatever its α.", "Here k is in the reciprocal vectors of the cell that is given.", "The remaining notes are on the crystal's structure and ground state.", "In a wide-gap oxide of Ti, V, Nb, Ta, Mo or W, the gap in r²SCAN is typically 0 to 15% below the measured edge of absorption, by our tests."], "caution": "Some of these results are doubtful; see the notes after them.", "values": {"electron_frohlich_coupling": null, "electron_polaron_binding_meV": null, "electron_polaron_mass_m_e": null, "hole_frohlich_coupling": 11.5, "hole_polaron_binding_meV": null, "hole_polaron_mass_m_e": null, "mean_longitudinal_polar_phonon_meV": 88}, "structure": {"cell": {"a": 8.778, "c": 22.392}, "sites": [["Y", "3a", 0, 0, -0.0001], ["Nb", "3a", 0, 0, 0.222], ["Nb", "3a", 0, 0, 0.5038], ["Nb", "3a", 0, 0, 0.7222], ["P", "9b", 0.0475, 0.3802, 0.7804], ["P", "9b", 0.0708, 0.6871, 0.2799], ["O", "9b", 0.0126, 0.1974, 0.4593], ["O", "9b", 0.0284, 0.8375, 0.2734], ["O", "9b", 0.0532, 0.2074, 0.7702], ["O", "9b", 0.055, 0.2235, 0.0607], ["O", "9b", 0.1546, 0.7287, 0.6171], ["O", "9b", 0.1587, 0.4705, 0.8367], ["O", "9b", 0.1749, 0.6983, 0.2236], ["O", "9b", 0.1905, 0.7279, 0.3352]], "relaxed_in": "r²SCAN", "starting_structure": "a guess, made by putting other elements into another crystal's structure, and relaxing or resizing it with learned potentials"}, "ground_state": {"method": "r²SCAN", "program": "dft", "energy_above_hull_meV_per_atom": 0, "magnetic_order": "none"}, "notes_on_the_results": {"notes": ["ε∞ is 3.23 and ε₀ is 10.9, and 1/ε∞ − 1/ε₀, as a mean over directions, is 0.218. The longitudinal polar modes that screen most lie between 51 and 154 meV. One mean stands for them only roughly.", "Electrons, at the zone-boundary point k = (0, 0, 1.5): the conductivity mass is 4.7, and α uses ⟨√m⟩² = 8.2. Summed over the polar modes, α is 8.06, and with a mean phonon of 88 meV the length √(ħ/2mω) is 2.3 Å. The polaron is bound by 860 meV, and its mass is 110. By direction and band, the masses run from about 4.3 to 21 or more, so one mass stands for them only roughly. The polaron's binding and mass are unsure, since so strongly coupled a carrier may well trap itself and hop, which a large polaron's model doesn't describe. None of these numbers for the electrons counts as a value, since their band is so far from a parabola that the fitted conductivity mass may be far too light, and since in r²SCAN another valley at the zone-boundary point k = (0, 0.5, 1), or a flat stretch of the band, lies within 0.05 eV of their edge, and the model leaves that out.", "Holes, at a point near k = (0.27, −0.2, 0.27): the conductivity mass is 11, and α uses ⟨√m⟩² = 17. Summed over the polar modes, α is 11.47, and with a mean phonon of 88 meV the length √(ħ/2mω) is 1.6 Å. The polaron is bound by 1480 meV, and its mass is 2600. By direction and band, the masses run from about 8.5 to 31 or more, so one mass stands for them only roughly. The polaron's binding and mass count as no value, since so strongly coupled a carrier may well trap itself and hop, which a large polaron's model doesn't describe."]}, "run_times": {"this_property": ["r²SCAN DFPT Γ-point phonons, permittivity and Born charges with their ground state (34 atoms, 25 k-points, further k-points of its own for the field's response): 4.9 min on 16 vCPUs (Intel Xeon).", "r²SCAN single point with band energies, 4 runs (34 atoms, 25 k-points): from 22 s (bands at 22 k-points) to 4.6 min (bands at 393 k-points) on 16 vCPUs, summing to 5.9 min.", "r²SCAN single point with band energies (34 atoms, 25 k-points, bands at 1 k-point): 44 s on 4 vCPUs (Intel Xeon).", "Together these used 2.9 vCPU-hours."]}}